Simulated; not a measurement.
{"formula": "Mn2Rh4GaAl", "space_group": "P4/mmm", "property": "orbital make-up of the electronic states", "method": {"name": "r²SCAN, with Löwdin's projections of the states", "program": "our DFT code", "known_error": "In our tests on 61 crystals, our DFT code and VASP agreed within 0.05 eV on a centre and 1 point on a share nine times in ten, but another choice of orbitals often changes a share by 10 to 60% of itself, and typically moves a centre by 0.1 eV, or by 0.3 for an early metal's d and 0.7 for a metal's p."}, "notes": ["Our DFT code projects the states on free atoms' orbitals, made orthogonal by Löwdin's method, and our own script averages over energy, so counts and shares are approximate.", "A shell's centre is the mean energy of the middle 80% of its filled states, over all its element's atoms, and its marks are the means around their 10% and 90% points. Its count includes its share of the bonds, so a formally empty shell has one too.", "Energies are from the Fermi level, and states are counted down to −12 eV, or −17 for Ga 4s, Ga 4p and Al 3p. A shell may have gaps between its marks, so its centre is a mean and needn't be a level. Weight in a distant band can pull a mark far out, and the centre too.", "Densities of states are of both spins, and are converged to about 5%, except beside narrow peaks and in dips. Those at the Fermi level are averaged over about 0.1 eV, so beside a steep edge they take in its tail.", "The rest of the states lies in shells that aren't named, such as most elements' outer s, or in no orbital, as between the atoms. Most metals' empty p shells aren't projected on, so their neighbours' counts and shares take in part of that weight.", "The remaining notes are on the crystal's structure and ground state.", "r²SCAN can give a metal moments that are too large, or that the real one lacks, and can choose the wrong order."], "caution": "The crystal's structure or ground state is in some doubt; see the notes after the results.", "structure": {"cell": {"a": 4.255, "c": 6.022}, "sites": [["Mn", "1a", 0, 0, 0], ["Mn", "1d", 0.5, 0.5, 0.5], ["Rh", "4i", 0, 0.5, 0.2488], ["Ga", "1b", 0, 0, 0.5], ["Al", "1c", 0.5, 0.5, 0]], "relaxed_in": "r²SCAN", "starting_structure": "a calculated one from the Open Quantum Materials Database"}, "values": {"filled_shells": {"Mn 3d": {"electrons_per_atom": 5.5, "centre_eV": -2.92, "lower_mark_eV": -4.8, "upper_mark_eV": -1.1}, "Rh 4d": {"electrons_per_atom": 8.5, "centre_eV": -2.77, "lower_mark_eV": -4.9, "upper_mark_eV": -1.0}, "Ga 4s": {"electrons_per_atom": 1.2, "centre_eV": -7.32, "lower_mark_eV": -8.9, "upper_mark_eV": -2.2}, "Ga 4p": {"electrons_per_atom": 2.3, "centre_eV": -3.89, "lower_mark_eV": -6.0, "upper_mark_eV": -1.3}, "Al 3p": {"electrons_per_atom": 2.2, "centre_eV": -3.83, "lower_mark_eV": -5.9, "upper_mark_eV": -1.2}}, "states_at_the_fermi_level_per_eV_per_atom": 0.47, "mean_states_per_eV_per_atom_in_ranges_from_the_fermi_level": {"−1.5 to 0 eV": 0.75, "−0.3 to 0 eV": 0.56, "0 to 0.3 eV": 0.33, "0 to 1.5 eV": 0.4}, "shares_at_the_fermi_level_percent": {"Rh 4d": 70, "Mn 3d": 15, "Ga 4p": 4, "Al 3p": 4, "Ga 4s": 1, "the rest": 7}, "states_at_the_fermi_level_per_eV_per_atom_of_its_element": {"Mn 3d": 0.29, "Rh 4d": 0.66, "Ga 4s": 0.028, "Ga 4p": 0.14, "Al 3p": 0.13}}, "ground_state": {"method": "r²SCAN", "program": "our DFT code", "energy_above_hull_meV_per_atom": 0, "magnetic_order": "antiferromagnetic"}, "notes_on_the_results": {"notes": ["Within 1.5 eV of the Fermi level the density of states, per eV and atom and averaged over about 0.1 eV, is highest (1.75) at the lower end of that range. Within 1.5 eV of the Fermi level it is lowest (0.20) at +0.50 eV.", "The remaining notes are on the crystal's structure and ground state.", "In its magnetic order, a distortion strains the crystal by up to 0.2%, which is averaged out in the structure that is given."]}, "run_times": {"this_property": ["Our DFT code, r²SCAN single point with density of states (16 atoms, 200 k-points, 1,600-point k-mesh for the density of states, spin-polarised): 1.7 min on 16 vCPUs (AMD EPYC)."]}}